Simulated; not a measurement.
{"formula": "CaAl2O4", "space_group": "P6_3", "property": "infrared spectrum", "method": {"name": "r²SCAN, from the harmonic vibrations at Γ and the Born charges", "program": "dft", "known_error": "In our tests of r²SCAN on 200 measured infrared and Raman lines of 41 crystals, half of the frequencies were within 1.6% and nine in ten within 7%, soft ones worst, but no intensity was compared with a measurement."}, "notes": ["By symmetry, the optical modes are 21E2, seen in Raman spectra alone; 20A + 20E1, seen in both Raman and infrared spectra; and 21B, seen in neither.", "Only a few kinds of bond are examined in naming a mode's motion, so it may also stretch others.", "The lines are at their harmonic, transverse frequencies. Stability away from Γ wasn't calculated. Intensities are areas, averaged over directions and for a mole of the formula as it's written. A relative one has the largest as 100, and is null where symmetry forbids the line. Brackets give the direction of the field that is absorbed. Only the main shares of the kinetic energy are given.", "The remaining notes are on the crystal's structure and ground state.", "A real form can lie above another if it is made at high pressure or temperature. DFT can also misrank two forms, as r²SCAN puts rutile above anatase, and hcp Co above bcc.", "The gap in r²SCAN is typically 20 to 30% too narrow, by our tests."], "caution": "The crystal's structure or ground state is in some doubt; see the notes after the results.", "structure": {"cell": {"a": 8.745, "c": 8.094}, "sites": [["Ca", "2a", 0, 0, 0], ["Ca", "2b", "1/3", "2/3", 0.0031], ["Ca", "2b", "1/3", "2/3", 0.5708], ["Al", "6c", 0.0207, 0.3392, 0.705], ["Al", "6c", 0.0278, 0.3419, 0.3118], ["O", "6c", 0.0984, 0.553, 0.787], ["O", "6c", 0.111, 0.2244, 0.8033], ["O", "6c", 0.1216, 0.3837, 0.5092], ["O", "6c", 0.2081, 0.7909, 0.1768]], "relaxed_in": "r²SCAN", "starting_structure": "a calculated one from the Materials Project"}, "values": {"infrared_active_lines": 40, "strongest_line_cm-1": 807, "its_intensity_km_per_mol": 810, "total_intensity_km_per_mol": 4413, "highest_polar_longitudinal_frequency_cm-1": 926, "lines": [{"frequency_cm-1": 54, "symmetry": "E2", "relative_intensity": null, "raman_active": true, "kinetic_energy": "O 49%, Ca 35%, Al 16%"}, {"frequency_cm-1": 64, "symmetry": "B", "relative_intensity": null, "raman_active": false, "kinetic_energy": "O 67%, Ca 26%"}, {"frequency_cm-1": 105, "symmetry": "E1 (⊥ c)", "relative_intensity": 13, "raman_active": true, "kinetic_energy": "O 54%, Ca 28%, Al 18%"}, {"frequency_cm-1": 124, "symmetry": "E1 (⊥ c)", "relative_intensity": 0, "raman_active": true, "kinetic_energy": "O 50%, Ca 42%"}, {"frequency_cm-1": 127, "symmetry": "E2", "relative_intensity": null, "raman_active": true, "kinetic_energy": "O 44%, Ca 40%, Al 16%"}, {"frequency_cm-1": 135, "symmetry": "B", "relative_intensity": null, "raman_active": false, "kinetic_energy": "Ca 62%, O 26%"}, {"frequency_cm-1": 135, "symmetry": "E1 (⊥ c)", "relative_intensity": 4, "raman_active": true, "kinetic_energy": "O 64%, Al 19%, Ca 17%"}, {"frequency_cm-1": 138, "symmetry": "A (∥ c)", "relative_intensity": 0, "raman_active": true, "kinetic_energy": "Ca 77%"}, {"frequency_cm-1": 139, "symmetry": "E2", "relative_intensity": null, "raman_active": true, "kinetic_energy": "O 44%, Ca 34%, Al 21%"}, {"frequency_cm-1": 160, "symmetry": "E2", "relative_intensity": null, "raman_active": true, "kinetic_energy": "O 41%, Ca 31%, Al 28%"}, {"frequency_cm-1": 168, "symmetry": "A (∥ c)", "relative_intensity": 16, "raman_active": true, "kinetic_energy": "Ca 65%, O 27%"}, {"frequency_cm-1": 170, "symmetry": "E1 (⊥ c)", "relative_intensity": 3, "raman_active": true, "kinetic_energy": "Ca 63%, O 29%"}, {"frequency_cm-1": 174, "symmetry": "B", "relative_intensity": null, "raman_active": false, "kinetic_energy": "Ca 46%, O 33%, Al 20%"}, {"frequency_cm-1": 188, "symmetry": "E2", "relative_intensity": null, "raman_active": true, "kinetic_energy": "Ca 69%, O 21%"}, {"frequency_cm-1": 193, "symmetry": "A (∥ c)", "relative_intensity": 1, "raman_active": true, "kinetic_energy": "Al 48%, O 45%"}, {"frequency_cm-1": 207, "symmetry": "B", "relative_intensity": null, "raman_active": false, "kinetic_energy": "Ca 45%, O 44%"}, {"frequency_cm-1": 214, "symmetry": "A (∥ c)", "relative_intensity": 10, "raman_active": true, "kinetic_energy": "Ca 75%, O 19%"}, {"frequency_cm-1": 219, "symmetry": "B", "relative_intensity": null, "raman_active": false, "kinetic_energy": "O 51%, Al 44%"}, {"frequency_cm-1": 223, "symmetry": "E2", "relative_intensity": null, "raman_active": true, "kinetic_energy": "O 61%, Al 26%"}, {"frequency_cm-1": 223, "symmetry": "A (∥ c)", "relative_intensity": 0, "raman_active": true, "kinetic_energy": "O 61%, Al 23%, Ca 16%"}, {"frequency_cm-1": 226, "symmetry": "E1 (⊥ c)", "relative_intensity": 9, "raman_active": true, "kinetic_energy": "O 52%, Ca 30%, Al 18%"}, {"frequency_cm-1": 236, "symmetry": "B", "relative_intensity": null, "raman_active": false, "kinetic_energy": "Ca 42%, Al 37%, O 21%"}, {"frequency_cm-1": 245, "symmetry": "E2", "relative_intensity": null, "raman_active": true, "kinetic_energy": "O 66%, Al 24%"}, {"frequency_cm-1": 246, "symmetry": "A (∥ c)", "relative_intensity": 0, "raman_active": true, "kinetic_energy": "O 59%, Al 22%, Ca 19%"}, {"frequency_cm-1": 253, "symmetry": "E1 (⊥ c)", "relative_intensity": 13, "raman_active": true, "kinetic_energy": "O 49%, Al 29%, Ca 22%"}, {"frequency_cm-1": 267, "symmetry": "B", "relative_intensity": null, "raman_active": false, "kinetic_energy": "O 62%, Al 24%"}, {"frequency_cm-1": 275, "symmetry": "E2", "relative_intensity": null, "raman_active": true, "kinetic_energy": "O 64%, Al 26%"}, {"frequency_cm-1": 283, "symmetry": "A (∥ c)", "relative_intensity": 0, "raman_active": true, "kinetic_energy": "O 85%"}, {"frequency_cm-1": 287, "symmetry": "B", "relative_intensity": null, "raman_active": false, "kinetic_energy": "Al 49%, O 43%"}, {"frequency_cm-1": 291, "symmetry": "E1 (⊥ c)", "relative_intensity": 12, "raman_active": true, "kinetic_energy": "Ca 45%, O 36%, Al 19%"}, {"frequency_cm-1": 301, "symmetry": "B", "relative_intensity": null, "raman_active": false, "kinetic_energy": "Ca 39%, O 36%, Al 26%"}, {"frequency_cm-1": 304, "symmetry": "A (∥ c)", "relative_intensity": 0, "raman_active": true, "kinetic_energy": "O 69%, Al 28%"}, {"frequency_cm-1": 306, "symmetry": "E2", "relative_intensity": null, "raman_active": true, "kinetic_energy": "O 73%, Al 24%"}, {"frequency_cm-1": 315, "symmetry": "E1 (⊥ c)", "relative_intensity": 0, "raman_active": true, "kinetic_energy": "O 71%, Al 25%"}, {"frequency_cm-1": 347, "symmetry": "E2", "relative_intensity": null, "raman_active": true, "kinetic_energy": "Ca 43%, O 37%, Al 20%"}, {"frequency_cm-1": 358, "symmetry": "B", "relative_intensity": null, "raman_active": false, "kinetic_energy": "O 63%, Al 36%"}, {"frequency_cm-1": 363, "symmetry": "E1 (⊥ c)", "relative_intensity": 2, "raman_active": true, "kinetic_energy": "O 67%, Al 29%"}, {"frequency_cm-1": 364, "symmetry": "A (∥ c)", "relative_intensity": 7, "raman_active": true, "kinetic_energy": "O 65%, Al 29%"}, {"frequency_cm-1": 385, "symmetry": "E2", "relative_intensity": null, "raman_active": true, "kinetic_energy": "O 67%, Al 31%"}, {"frequency_cm-1": 393, "symmetry": "B", "relative_intensity": null, "raman_active": false, "kinetic_energy": "O 63%, Al 34%"}, {"frequency_cm-1": 399, "symmetry": "A (∥ c)", "relative_intensity": 6, "raman_active": true, "kinetic_energy": "O 69%, Al 28%"}, {"frequency_cm-1": 405, "symmetry": "B", "relative_intensity": null, "raman_active": false, "kinetic_energy": "O 88%"}, {"frequency_cm-1": 412, "symmetry": "E1 (⊥ c)", "relative_intensity": 7, "raman_active": true, "kinetic_energy": "O 68%, Al 22%"}, {"frequency_cm-1": 424, "symmetry": "A (∥ c)", "relative_intensity": 8, "raman_active": true, "kinetic_energy": "Al 50%, O 49%"}, {"frequency_cm-1": 427, "symmetry": "E2", "relative_intensity": null, "raman_active": true, "kinetic_energy": "O 56%, Al 41%"}, {"frequency_cm-1": 432, "symmetry": "E1 (⊥ c)", "relative_intensity": 14, "raman_active": true, "kinetic_energy": "O 53%, Al 43%"}, {"frequency_cm-1": 450, "symmetry": "E1 (⊥ c)", "relative_intensity": 25, "raman_active": true, "kinetic_energy": "O 62%, Al 34%"}, {"frequency_cm-1": 451, "symmetry": "A (∥ c)", "relative_intensity": 20, "raman_active": true, "kinetic_energy": "O 65%, Al 34%"}, {"frequency_cm-1": 451, "symmetry": "E2", "relative_intensity": null, "raman_active": true, "kinetic_energy": "O 76%, Al 20%"}, {"frequency_cm-1": 455, "symmetry": "B", "relative_intensity": null, "raman_active": false, "kinetic_energy": "O 82%"}, {"frequency_cm-1": 519, "symmetry": "A (∥ c)", "relative_intensity": 0, "raman_active": true, "kinetic_energy": "O 94%"}, {"frequency_cm-1": 532, "symmetry": "E1 (⊥ c)", "relative_intensity": 4, "raman_active": true, "kinetic_energy": "O 64%, Al 35%"}, {"frequency_cm-1": 535, "symmetry": "E2", "relative_intensity": null, "raman_active": true, "kinetic_energy": "O 69%, Al 30%"}, {"frequency_cm-1": 535, "symmetry": "B", "relative_intensity": null, "raman_active": false, "kinetic_energy": "O 82%, Al 16%"}, {"frequency_cm-1": 574, "symmetry": "E1 (⊥ c)", "relative_intensity": 3, "raman_active": true, "kinetic_energy": "O 60%, Al 39%"}, {"frequency_cm-1": 603, "symmetry": "E2", "relative_intensity": null, "raman_active": true, "kinetic_energy": "O 63%, Al 36%", "motion": "stretches Al–O"}, {"frequency_cm-1": 622, "symmetry": "A (∥ c)", "relative_intensity": 1, "raman_active": true, "kinetic_energy": "Al 57%, O 43%", "motion": "stretches Al–O"}, {"frequency_cm-1": 630, "symmetry": "B", "relative_intensity": null, "raman_active": false, "kinetic_energy": "O 57%, Al 42%", "motion": "stretches Al–O"}, {"frequency_cm-1": 639, "symmetry": "E2", "relative_intensity": null, "raman_active": true, "kinetic_energy": "Al 70%, O 29%", "motion": "stretches Al–O"}, {"frequency_cm-1": 647, "symmetry": "E1 (⊥ c)", "relative_intensity": 50, "raman_active": true, "kinetic_energy": "Al 59%, O 41%", "motion": "stretches Al–O"}, {"frequency_cm-1": 670, "symmetry": "E1 (⊥ c)", "relative_intensity": 56, "raman_active": true, "kinetic_energy": "Al 57%, O 42%", "motion": "stretches Al–O"}, {"frequency_cm-1": 687, "symmetry": "E2", "relative_intensity": null, "raman_active": true, "kinetic_energy": "Al 58%, O 42%", "motion": "stretches Al–O"}, {"frequency_cm-1": 712, "symmetry": "A (∥ c)", "relative_intensity": 15, "raman_active": true, "kinetic_energy": "Al 60%, O 40%", "motion": "stretches Al–O"}, {"frequency_cm-1": 714, "symmetry": "B", "relative_intensity": null, "raman_active": false, "kinetic_energy": "Al 50%, O 49%", "motion": "stretches Al–O"}, {"frequency_cm-1": 749, "symmetry": "A (∥ c)", "relative_intensity": 2, "raman_active": true, "kinetic_energy": "O 54%, Al 46%", "motion": "stretches Al–O"}, {"frequency_cm-1": 765, "symmetry": "A (∥ c)", "relative_intensity": 33, "raman_active": true, "kinetic_energy": "O 78%, Al 21%", "motion": "stretches Al–O"}, {"frequency_cm-1": 782, "symmetry": "B", "relative_intensity": null, "raman_active": false, "kinetic_energy": "Al 55%, O 45%", "motion": "stretches Al–O"}, {"frequency_cm-1": 793, "symmetry": "E1 (⊥ c)", "relative_intensity": 46, "raman_active": true, "kinetic_energy": "O 71%, Al 29%", "motion": "stretches Al–O"}, {"frequency_cm-1": 794, "symmetry": "B", "relative_intensity": null, "raman_active": false, "kinetic_energy": "O 65%, Al 35%", "motion": "stretches Al–O"}, {"frequency_cm-1": 799, "symmetry": "A (∥ c)", "relative_intensity": 4, "raman_active": true, "kinetic_energy": "O 70%, Al 30%", "motion": "stretches Al–O"}, {"frequency_cm-1": 800, "symmetry": "E2", "relative_intensity": null, "raman_active": true, "kinetic_energy": "O 72%, Al 28%", "motion": "stretches Al–O"}, {"frequency_cm-1": 802, "symmetry": "B", "relative_intensity": null, "raman_active": false, "kinetic_energy": "O 71%, Al 29%", "motion": "stretches Al–O"}, {"frequency_cm-1": 804, "symmetry": "E2", "relative_intensity": null, "raman_active": true, "kinetic_energy": "O 71%, Al 29%", "motion": "stretches Al–O"}, {"frequency_cm-1": 806, "symmetry": "A (∥ c)", "relative_intensity": 15, "raman_active": true, "kinetic_energy": "O 69%, Al 31%", "motion": "stretches Al–O"}, {"frequency_cm-1": 807, "symmetry": "E1 (⊥ c)", "relative_intensity": 100, "raman_active": true, "kinetic_energy": "O 72%, Al 28%", "motion": "stretches Al–O"}, {"frequency_cm-1": 833, "symmetry": "B", "relative_intensity": null, "raman_active": false, "kinetic_energy": "O 74%, Al 26%", "motion": "stretches Al–O"}, {"frequency_cm-1": 842, "symmetry": "A (∥ c)", "relative_intensity": 35, "raman_active": true, "kinetic_energy": "O 86%", "motion": "stretches Al–O"}, {"frequency_cm-1": 849, "symmetry": "E2", "relative_intensity": null, "raman_active": true, "kinetic_energy": "O 74%, Al 25%", "motion": "stretches Al–O"}, {"frequency_cm-1": 858, "symmetry": "E1 (⊥ c)", "relative_intensity": 7, "raman_active": true, "kinetic_energy": "O 74%, Al 25%", "motion": "stretches Al–O"}, {"frequency_cm-1": 869, "symmetry": "E1 (⊥ c)", "relative_intensity": 0, "raman_active": true, "kinetic_energy": "O 79%, Al 20%", "motion": "stretches Al–O"}, {"frequency_cm-1": 874, "symmetry": "E2", "relative_intensity": null, "raman_active": true, "kinetic_energy": "O 80%, Al 20%", "motion": "stretches Al–O"}, {"frequency_cm-1": 895, "symmetry": "B", "relative_intensity": null, "raman_active": false, "kinetic_energy": "O 78%, Al 22%", "motion": "stretches Al–O"}]}, "ground_state": {"method": "r²SCAN", "program": "dft", "energy_above_hull_meV_per_atom": 20, "magnetic_order": "none"}, "notes_on_the_results": {"notes": ["The Born charges, as means over directions and each element's atoms, are 2.40 for Ca, 2.51 for Al and −1.86 for O. A line's dipole needn't follow from the mean Born charges, since their principal values run from −2.37 to −1.35 for O.", "The remaining notes are on the crystal's structure and ground state.", "The crystal lies 20 meV per atom above another structure of this formula, one from the Materials Project in space group P2_1/m."]}, "run_times": {"this_property": ["r²SCAN DFPT Γ-point phonons, permittivity and Born charges with their ground state (42 atoms, 3×3×3 k-mesh, further k-points of its own for the field's response): 2.8 min on 16 vCPUs (AMD EPYC)."]}}